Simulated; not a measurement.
{"formula": "ThHfN2Te", "space_group": "P2_1/m", "property": "spin–orbit splittings at the band edges", "method": {"name": "r²SCAN with spin–orbit coupling", "program": "dft", "known_error": "In our tests on 11 semiconductors with no atom heavier than tellurium, r²SCAN's split-off energies were typically 5% under the measured ones (in Carrier and Wei, arXiv:cond-mat/0403409), while its gaps are usually too narrow, and its spin splittings have had only one test against measurement (Sakano et al., arXiv:1205.3005)."}, "notes": ["The bands, and so the gap, were made self-consistent with spin–orbit coupling, with no atom moved.", "The crystal has an inversion, which with time reversal keeps every level twofold, so no band's spins are split.", "Coordinates of k are in the reciprocal axes of the conventional cell.", "The remaining notes are on the crystal's structure and ground state.", "The gap in r²SCAN is typically 20 to 30% too narrow, by our tests."], "structure": {"cell": {"a": 7.173, "b": 4.159, "c": 7.776, "beta": 113.16}, "sites": [["Th", "2e", 0.1731, 0.25, 0.4361], ["Hf", "2e", 0.1249, 0.25, 0.9285], ["N", "2e", 0.9708, 0.25, 0.1031], ["N", "2e", 0.9891, 0.25, 0.6321], ["Te", "2e", 0.5174, 0.25, 0.2401]], "relaxed_in": "r²SCAN", "starting_structure": "a calculated one from the Alexandria database"}, "values": {"r²SCAN_gap_without_the_coupling_eV": 1.69, "r²SCAN_gap_with_the_coupling_eV": 1.68, "valence_top_at": "zone-boundary point k = (0.5, 0, −0.5)", "conduction_bottom_at": "near k = (0.5, 0.46, −0.5)", "valence_spin_splitting_meV": 0, "valence_spin_splitting_coefficient_α_eV_Å": 0, "conduction_spin_splitting_meV": 0, "conduction_spin_splitting_coefficient_α_eV_Å": 0}, "ground_state": {"method": "r²SCAN", "program": "dft", "energy_above_hull_meV_per_atom": 14, "magnetic_order": "none"}, "notes_on_the_results": {"notes": ["Without the coupling, neither edge is a threefold level that lies clear of the other bands, so no split-off energy is given."]}, "run_times": {"this_property": ["r²SCAN+SOC single point with band energies (10 atoms, 50 k-points, with a search for the band edges over many further k-points): 29 s on 16 vCPUs (Intel Xeon)."]}}